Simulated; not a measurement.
{"formula": "Rb3KAg2As2", "space_group": "Pm", "property": "spin–orbit splittings at the band edges", "method": {"name": "r²SCAN with spin–orbit coupling", "program": "dft", "known_error": "In our tests on 11 semiconductors with no atom heavier than tellurium, r²SCAN's split-off energies were typically 5% under the measured ones (in Carrier and Wei, arXiv:cond-mat/0403409), while its gaps are usually too narrow, and its spin splittings have had only one test against measurement (Sakano et al., arXiv:1205.3005)."}, "notes": ["The bands, and so the gap, were made self-consistent with spin–orbit coupling, with no atom moved.", "Coordinates of k are in the reciprocal axes of the conventional cell.", "The remaining notes are on the crystal's structure and ground state.", "The gap in r²SCAN+rVV10 is typically 20 to 30% too narrow, by our tests."], "values": {"r²SCAN_gap_without_the_coupling_eV": 1.48, "r²SCAN_gap_with_the_coupling_eV": 1.47, "valence_top_at": "near k = (0, 0.08, 0)", "conduction_bottom_at": "Γ", "valence_spin_splitting_meV": 6, "valence_spin_splitting_coefficient_α_eV_Å": "under 0.05", "conduction_spin_splitting_meV": 0, "conduction_spin_splitting_coefficient_α_eV_Å": 0.12}, "structure": {"cell": {"a": 6.427, "b": 6.079, "c": 6.617, "beta": 104.26}, "sites": [["Rb", "1a", 0, 0, 0], ["Rb", "1a", 0.3469, 0, 0.6625], ["Rb", "1b", 0.0722, 0.5, 0.369], ["K", "1b", 0.7262, 0.5, 0.7033], ["Ag", "2c", 0.5369, 0.2498, 0.1874], ["As", "1a", 0.7866, 0, 0.4446], ["As", "1b", 0.2929, 0.5, 0.926]], "relaxed_in": "r²SCAN+rVV10", "starting_structure": "a calculated one from the Open Quantum Materials Database"}, "ground_state": {"method": "r²SCAN+rVV10", "program": "dft", "energy_above_hull_meV_per_atom": 3, "magnetic_order": "none"}, "notes_on_the_results": {"notes": ["Without the coupling, neither edge is a threefold level that lies clear of the other bands, so no split-off energy is given.", "Spins at the valence edge: the band's two branches lie 5.9 meV apart. The edge lies 0.086 Å⁻¹ from Γ, where time reversal makes them meet, and 1.7 meV higher than the band there. Near Γ they have no splitting that is linear in k, or one with a coefficient under 0.05 eV Å. The fit gives about 0.047, which is too small to be resolved here.", "Spins at the conduction edge: the band's two branches lie within 1 meV of each other. Near Γ they part by 2αk, with a linear coefficient α of 0.12 eV Å along [0 1 0] and next to nothing across it. The spins keep mostly to one axis, roughly along [2 0 −1]. Their component along it makes up 96% of their squared length, with each direction of k weighted by its splitting squared. Rashba's pattern makes up 67% of the spins' squared length, with the same weights."]}, "run_times": {"this_property": ["r²SCAN single point, 2 runs (8 atoms): 12 s (36 k-points) and 31 s (150 k-points) on 4 vCPUs (Intel Xeon).", "r²SCAN single point with band energies, 2 runs (8 atoms, 36 k-points): 16 s (bands at 10 k-points) and 39 s (bands at 99 k-points) on 4 vCPUs (Intel Xeon).", "r²SCAN+SOC single point with band energies (8 atoms, 36 k-points, with a search for the band edges over many further k-points): 21 s on 16 vCPUs (AMD EPYC).", "Together these used 12 vCPU-minutes."]}}